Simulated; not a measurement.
{"formula": "Ba2AmSnO6", "space_group": "Fm-3m", "property": "magnetic ground state among collinear orders", "method": {"name": "r²SCAN", "program": "dft", "known_error": "On compounds of Ce, Yb and the actinides in our tests, it told rightly whether a magnet has a net moment or is an antiferromagnet in 29 of 41, and gave moments to 30 of 43 that have no magnetic order."}, "notes": ["The moments are spins alone, and a site's is that within a sphere whose radius is about 0.4 of its atom's shortest bond.", "The values with spin–orbit coupling rest on a further run, with no atom moved and the spins started along c. All the others leave it out.", "Nearly all the compounds of Am from which the hull is built are copies of like elements' compounds, so a missing competing phase is likelier than usual.", "A partly filled 5f shell has several states in r²SCAN, and a calculation can end in one that is up to 0.1 eV per atom above the lowest, with another gap and another ranking of the magnetic orders. In our tests against measurement, r²SCAN bound trivalent americium too weakly, by about 0.8 eV for each Am atom, and tetravalent by 0.4. So it can make americium divalent where it really isn't.", "The moments on americium are the spins alone, without the orbital moment, which opposes the spin and is usually as large or larger. The real moments on americium, and their order, may be quite different, or they may vanish.", "r²SCAN puts the filled 5f levels of americium too high and the empty ones too low, so the real gap may be much wider than r²SCAN's, as it was by 1.5 to 2 eV in our tests of three dioxides."], "caution": "Some of these results are doubtful; see the notes after them.", "structure": {"cell": {"a": 8.531}, "sites": [["Ba", "8c", 0.25, 0.25, 0.25], ["Am", "4a", 0, 0, 0], ["Sn", "4b", 0.5, 0.5, 0.5], ["O", "24e", 0.2578, 0, 0]], "relaxed_in": "r²SCAN", "starting_structure": "a guess, made by putting other elements into another crystal's structure, with its cell estimated from like compounds, by learned potentials and a fit to DFT's volumes"}, "values": {"magnetic_order": "ferromagnetic", "kind_of_order_is_decided_in_this_method": true, "net_moment_μB_per_formula_unit": 5.0, "magnetisation_T": 0.38, "site_moments_μB": {"Am": 4.54, "O": -0.03}, "with_spin_orbit": {"sizes_of_spin_moments_μB": {"Am": 4.34}, "net_spin_moment_μB_per_formula_unit": 4.83}, "without_it_on_the_same_k_points": {"sizes_of_spin_moments_μB": {"Am": 4.54}, "net_spin_moment_μB_per_formula_unit": 5.0}, "list_of_orders_from_another_structure_or_filling": [{"order": "parallel spins", "energy_meV_per_magnetic_atom": 0}, {"order": "spins opposed in half of the Am–Am pairs at 6.01 Å and half at 6.04 Å", "energy_meV_per_magnetic_atom": 17.6}, {"order": "spins opposed in all of the Am–Am pairs at 6.01 Å and half at 6.04 Å", "energy_meV_per_magnetic_atom": 20}, {"order": "spins opposed in none of the Am–Am pairs at 6.01 Å and all at 6.04 Å", "energy_meV_per_magnetic_atom": 35}]}, "ground_state": {"method": "r²SCAN", "program": "dft", "energy_above_hull_meV_per_atom": 0}, "notes_on_the_results": {"notes": ["By their coarse meshes of k-points, the list's energies can be several meV off.", "The runs in the list of orders had another structure, spin state or filling of the orbitals than the ground state, so their energies don't measure the coupling of its spins.", "This is the lowest state found from 12 collinear starts. The list's distances and energies, per Am, are from rougher runs with fewer k-points, on one structure close to the final one. With the two compared states relaxed and with the full k-points, the best other state lies 17.6 meV per Am higher.", "Parallel spins gain 177 meV per Am on leaving the crystal's symmetry, under which the electrons share a degenerate level's orbitals equally. That comes from filling some of those orbitals rather than others, together with the distortion, and mostly from the filling if the atoms hardly move.", "Spin–orbit coupling, which the search of orders leaves out, splits an f shell's levels by itself, so the real crystal may gain nothing by distorting.", "A distortion to a lower symmetry strains the crystal by up to 0.8% and shifts atoms by up to 0.04 Å, which is averaged out in the structure that is given. Before that averaging, Am has 6 O (4 at 2.17 and 2 at 2.25 Å)."]}}